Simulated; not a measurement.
{"formula": "La3Y2Au3", "space_group": "Immm", "property": "optical response and colour of a metal", "method": {"name": "r²SCAN", "program": "dft", "known_error": "In our tests on 21 metals, its reflectance near 633 nm missed the measured one by 4 percentage points in the median, but by 19 to 28 in copper, TiN and AuAl₂, and in an earlier test by 38 in VN."}, "notes": ["The spectrum is that of independent particles, without local fields or spin–orbit coupling. The free electrons' damping isn't calculated, but taken as 0.1 eV. The transitions between bands are smeared by 0.1 eV, and their lifetimes, which would smooth peaks and dips, are left out.", "A reflectance is a flat surface's at normal incidence, and the colour is that of its mirror reflection in daylight. They and ε are means over polarisations. The film is free-standing and has that mean ε, and the sunlight is AM1.5G. The sphere is far smaller than the wavelength, and a value for a range is a mean over photon energy. The dip is the lowest clear local minimum from 390 to 750 nm, and its place is only rough.", "r²SCAN puts the filled d bands of Au too high, so any transitions from them begin too low, in a true metal by some tenths of an eV. r²SCAN misplaces the f levels of La, so the transitions from or to them are unreliable.", "The lowest plasmon is taken as the first energy at which ε₁ rises through zero with an ε₂ under 2, or under 5 if that zero is sharp. The strongest peak of energy loss can lie far higher. Over 8 eV ε₁ often grazes zero, so the plasmon can be many eV wide, and another zero could have counted. Its energy hasn't been tested against measurement."], "structure": {"cell": {"a": 3.76, "b": 5.402, "c": 22.314}, "sites": [["La", "2a", 0, 0, 0], ["La", "4j", 0.5, 0, 0.3834], ["Y", "4i", 0, 0, 0.2278], ["Au", "2c", 0.5, 0.5, 0], ["Au", "4j", 0.5, 0, 0.1252]], "relaxed_in": "r²SCAN", "starting_structure": "a calculated one from the Alexandria database"}, "values": {"unscreened_plasma_energy_of_free_electrons_eV": 3.45, "least_unscreened_plasma_energy_over_polarisations_eV": 2.37, "polarisation_of_plasmon_and_onset": "along b", "lowest_plasmon_eV": 11.2, "interband_onset_eV": null, "reflectance_percent": {"450 nm": 58, "550 nm": 59, "633 nm": 55, "650 nm": 55}, "permittivity_at_633_nm": {"ε1": -3.0, "ε2": 17}, "dip_in_reflectance": {"wavelength_nm": 650, "reflectance_percent": 55}, "interband_ε2": {"0.5 eV": 67, "0.75 eV": 48, "1 eV": 37, "1.25 eV": 26, "1.5 eV": 20, "2 eV": 17, "3 eV": 6.1, "5 eV": 7.2}, "plasmonic_quality_−ε1/ε2_at_633_nm": 0.18, "colour_CIELAB": {"L*": 81, "a*": -5, "b*": 1, "C*": 5}, "sunlight_absorbed_by_an_opaque_piece_percent": 39, "daylight_through_a_10_nm_film_percent": 26, "width_of_hyperbolic_range_eV": 0.0, "absorption_of_a_small_sphere_in_water_um2_per_um3": {"400 to 700 nm": 25, "700 to 1350 nm": 6.0}, "mean_interband_ε2_from_800_to_2500_nm": 37}, "ground_state": {"method": "r²SCAN", "program": "dft", "energy_above_hull_meV_per_atom": 92, "magnetic_order": "none"}, "notes_on_the_results": {"notes": ["The free electrons' plasma energy is 3.45 eV (3.8 along a, 4.0 along b and 2.4 along c). The plasmon is given for light polarised along b, where the crystal conducts best. That polarisation's ε₁ first rises through zero at 3.75 eV, but with an ε₂ of 4.7 that is too damped to count as a plasmon. With such a loss a zero counts only if its width is under a fifth of its energy, and this one's width is 1.55 eV. The lowest zero that is sharp, or has little loss, is the plasmon at 11.20 eV.", "Up to 8 eV, the mean ε₂ of the transitions between bands has a local peak of 7.5 at 4.9 eV. For light polarised along b, the ε₂ of the transitions between bands is already over 1 at 0.3 eV, the lowest energy that is looked at, so no onset is given. A clear window, in which it stays under 1 just above the plasmon, is looked for only where the plasmon lies under 5 eV.", "Between 0.5 and 5 eV, a small sphere of it in water absorbs with its most prominent peak at 3.24 eV, where its cross-section for each volume is 64 μm² per μm³ and ε is −3.0 + 5.0i for the polarisation that absorbs most. The sphere's plasmon needs ε₁ near −3.5 and a small ε₂.", "From 5.13 eV to 5.99 eV, ε₁ is negative for one polarisation and positive for another, and that is the widest of several such stretches. But to count as hyperbolic it has to be larger in size than ε₂ in both, and no such range is 0.05 eV wide. Within that stretch it comes nearest at 5.76 eV, where ε is 0.06 + 5.8i along a, 0.48 + 5.9i along b and −0.48 + 6.1i along c."]}, "run_times": {"this_property": ["r²SCAN single point with independent-particle optics (8 atoms, 336 k-points, 84-point k-mesh for the optics, 167 bands, k·p interpolation between the k-points): 2.5 min on 4 vCPUs (AMD EPYC)."]}}